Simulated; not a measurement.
{"formula": "Ba6ThO8", "space_group": "Fm-3m", "property": "refractive index and optical absorption", "method": {"name": "r²SCAN by independent particles, moved to HSE06's gap, without excitons, local fields, phonons or spin–orbit coupling", "program": "dft", "known_error": "In our tests on 54 crystals with direct gaps over 1.2 eV, it missed the refractive index measured below the gap by 3% on average, while Abbe numbers were about a quarter too high, and absorption near the edge was often only half the measured."}, "notes": ["The remaining notes are on the crystal's structure and ground state.", "The gap in r²SCAN is typically 20 to 30% too narrow, by our tests.", "With spin–orbit coupling a gap in r²SCAN is usually too narrow, so it needn't be nearer the real one than the gap without."], "caution": "Some of these results are doubtful; see the notes after them.", "values": {"refractive_index_at_long_wavelengths": 1.86, "electronic_permittivity": 3.45, "refractive_index_at_589_nm": 1.89, "abbe_number": 33, "onset_of_direct_absorption_at_1_per_μm_eV": 4.34, "onset_above_band_gap_eV": 0.25, "onset_of_direct_absorption_at_10_per_μm_eV": 4.84, "direct_absorption_at_589_nm_per_μm": 0, "efficiency_of_an_ideal_solar_cell_0.5_μm_thick_by_direct_absorption_percent": 0.0}, "structure": {"cell": {"a": 10.99}, "sites": [["Ba", "24d", 0, 0.25, 0.25], ["Th", "4a", 0, 0, 0], ["O", "8c", 0.25, 0.25, 0.25], ["O", "24e", 0.2126, 0, 0]], "relaxed_in": "r²SCAN", "starting_structure": "a calculated one from the Alexandria database"}, "ground_state": {"method": "r²SCAN", "program": "dft", "energy_above_hull_meV_per_atom": 32, "magnetic_order": "none"}, "notes_on_the_results": {"notes": ["Every transition is moved up by 0.96 eV, which makes the least direct gap 4.09 eV, as in HSE06. That is also its band gap.", "The transition across r²SCAN's least direct gap, at Γ, is weak: its Kane energy 2|p|²/m is 0.04 eV, as a mean over polarisations. Several states lie at each end, and the Kane energy is summed over those at one end. The first transition at that point whose mean Kane energy is 1 eV or more lies 0.24 eV higher.", "Up to 11 eV, the mean ε₂, smoothed by 0.1 eV, has peaks of 1.3 at 5.6 eV, 5.2 at 9.3 eV and 4.7 at 10.1 eV.", "Spin–orbit coupling, which is left out, narrows the least direct gap by 0.23 eV, and may move the onsets by as much.", "The onsets share the error of HSE06's gap. In our tests on crystals other than halides to which it gave 4 to 6 eV, HSE06 missed 14 measured band gaps by 0.4 eV on average, nearly always too narrow, and 28 edges of absorption by as much, either way."]}, "run_times": {"this_property": ["HSE06 single point with band energies (15 atoms, 16 k-points, bands at 2 k-points): 14 s on 16 vCPUs (Intel Xeon).", "r²SCAN single point with independent-particle optics (15 atoms, 4×4×4 k-mesh, 165 bands, k·p interpolation between the k-points): 54 s on 4 vCPUs (Intel Xeon).", "r²SCAN single point with independent-particle optics (15 atoms, 4×4×4 k-mesh, 1 k-point for the optics, 71 empty bands): 36 s on 4 vCPUs (Intel Xeon).", "Together these used 9.7 vCPU-minutes."]}}